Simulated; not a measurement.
{"formula": "SmAlO3", "space_group": "Pnma", "property": "the elastic constants, and the bulk, shear and Young's moduli, in HSE06+D3", "method": {"name": "small strains in HSE06, starting from the crystal as relaxed in HSE06+D3", "program": "dft", "run_in": "HSE06+D3", "as_run": ["The DFT code strained the relaxed crystal in HSE06+D3. Its stresses are corrected for a coarse k-mesh by runs of r²SCAN+rVV10."], "in_general": "The crystal is relaxed in HSE06, with D3 dispersion if its ground state is in HSE06+D3 or has layers, chains or molecules, and strained slightly along each independent direction, in its magnetic order. Each cell's atoms are relaxed on a coarse k-mesh, and r²SCAN's change of stress on a fine one corrects for that, except in magnetic, correlated or nearly gapless insulators. The moduli are Hill's means at 0 K. The DFT code relaxes the crystal and each strained cell's atoms, and gives the stresses. Our own scripts combine them and fit the constants.", "caveats": ["Our PAW files hold the 4f electrons of Sm in the core, as those of a trivalent ion, so its 4f moments and levels are left out unless a method treats that shell by name."]}, "notes": ["The DFT code strained the relaxed crystal in HSE06+D3. Its stresses are corrected for a coarse k-mesh by runs of r²SCAN+rVV10."], "structure": {"cell": {"a": 5.236, "b": 7.391, "c": 5.235}, "sites": [["Sm", "4c", 0.0286, 0.25, 0.4931], ["Al", "4a", 0, 0, 0], ["O", "4c", 0.4904, 0.25, 0.5671], ["O", "8d", 0.2232, 0.5358, 0.7238]], "relaxed_in": "HSE06+D3", "starting_structure": "a measured one from the Crystallography Open Database"}, "values": {"bulk_modulus_in_HSE06+D3_in_GPa": 209, "shear_modulus_in_HSE06+D3_in_GPa": 132, "Young's_modulus_in_HSE06+D3_in_GPa": 327}, "notes_on_the_results": {"notes": ["Elastic constants in GPa (atoms relaxed under strains of about 1%, x along a and y in the plane of a and b): C₁₁ = 332, C₁₂ = 107, C₁₃ = 123, C₂₂ = 361, C₂₃ = 161, C₃₃ = 426, C₄₄ = 158, C₅₅ = 112, C₆₆ = 155.", "A polycrystal, by Hill's mean: bulk modulus 209 GPa, shear modulus 132 GPa, Young's modulus 327 GPa, Poisson's ratio 0.24.", "Held at the hybrid's lattice and not its own, and with its atoms relaxed, r²SCAN+rVV10 gives a bulk modulus of 222 GPa and a shear modulus of 132 GPa."]}, "run_times": {"this_calculation": ["r²SCAN+rVV10 relaxation in a fixed cell for the elastic constants, 7 runs (20 atoms, 96 k-points, 5 steps): 19 to 51 s each on 16 vCPUs (AMD EPYC), summing to 3.6 min.", "HSE06+D3 relaxation in a fixed cell for the elastic constants, 6 runs (20 atoms, 3×3×3 k-mesh): from 1.7 min (6 steps) to 2.7 min (4 steps) on 16 vCPUs (AMD EPYC), summing to 12 min.", "r²SCAN+rVV10 single point for the elastic constants, 6 runs (20 atoms, 3×3×3 k-mesh): 10 to 12 s each on 4 vCPUs (AMD EPYC), summing to 69 s.", "r²SCAN+rVV10 single point for the elastic constants, 6 runs (20 atoms, 96 k-points): 5 to 10 s each on 16 vCPUs, summing to 40 s.", "Together these used 4.4 vCPU-hours."]}}